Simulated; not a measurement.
{"formula": "ScHf2N3", "space_group": "P-3m1", "property": "Bader charges", "method": {"name": "r²SCAN, with Bader's analysis of the density", "program": "our DFT code", "known_error": "In our tests on over 100 crystals, our DFT code's and VASP's mean charges of an element differed by 0.01 e in the median, and by about 0.3 e at most, in perchlorates, where our DFT code's match a calculation with all the electrons."}, "notes": ["A Bader charge is not an oxidation state: in a salt it's usually smaller, and in an alloy it also counts how the atoms share the space.", "Our own script averages the atoms' charges, and gives any maximum of the density on a bond between two like atoms of a non-metal or metalloid to those atoms.", "Electrons between the atoms, as in an electride, count as an atom's unless the density has a maximum there.", "The values leave out spin–orbit coupling."], "values": {"mean_charges_e": {"Sc": 1.78, "Hf": 2.09, "N": -1.99}, "mean_basin_volumes_Å3": {"Sc": 8.9, "Hf": 11.0, "N": 12.7}}, "structure": {"cell": {"a": 3.192, "c": 7.823}, "sites": [["Sc", "1a", 0, 0, 0], ["Hf", "2d", "1/3", "2/3", 0.3326], ["N", "1b", 0, 0, 0.5], ["N", "2d", "1/3", "2/3", 0.8309]], "relaxed_in": "r²SCAN", "starting_structure": "a calculated one from the Open Quantum Materials Database"}, "ground_state": {"method": "r²SCAN", "program": "our DFT code", "energy_above_hull_meV_per_atom": 11, "magnetic_order": "none"}, "run_times": {"this_property": ["Our DFT code, r²SCAN single point with Bader charges (6 atoms, 1,701 k-points): 12 s on 4 vCPUs (AMD EPYC)."]}}